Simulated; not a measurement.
{"formula": "Rb2ZrF6", "space_group": "P-3m1", "property": "the optical frequencies, with the atoms that move in each", "method": {"name": "lattice dynamics at Γ, starting from the crystal as relaxed in RPBE", "program": "our DFT code", "run_in": "RPBE", "as_run": ["Our DFT code calculated the vibrations at Γ by perturbation theory in RPBE, for the relaxed crystal."], "in_general": "The harmonic frequencies at the zone centre of the primitive cell are calculated in the ground state's own method and magnetic order, for a metal or an insulator. They leave out the longitudinal shift, anharmonicity and the rest of the zone, so they can't show that a crystal is stable. Against 15 or more crystals' measurements, r²SCAN's and HSE06's highest frequency was typically 2 or 3% off, more if soft. Our DFT code gives the force constants, or VASP the forces on displaced atoms, from which our own scripts take them. The scripts impose the crystal's symmetry and the acoustic sum rule, and find the modes.", "caveats": ["An imaginary frequency means that in RPBE the crystal would distort along that vibration."]}, "notes": ["Our DFT code calculated the vibrations at Γ by perturbation theory in RPBE, for the relaxed crystal."], "caution": "Some of these results are doubtful; see the notes after them.", "structure": {"cell": {"a": 6.451, "c": 5.2}, "sites": [["Rb", "2d", "1/3", "2/3", 0.3172], ["Zr", "1a", 0, 0, 0], ["F", "6i", 0.1522, 0.8478, 0.7821]], "relaxed_in": "RPBE", "starting_structure": "a measured one from the Crystallography Open Database"}, "values": {"lowest_optical_vibration_at_Γ_in_cm⁻¹": -34, "highest_vibration_at_Γ_without_the_longitudinal_shift_in_cm⁻¹": 536}, "notes_on_the_results": {"notes": ["Optical vibrations at Γ in cm⁻¹, each with the element that has the largest share of its kinetic energy: 34i (100% F), 37 (54% Rb), 44 (100% Rb), 51 (×2, 90% F), 52 (×2, 53% Rb), 63 (×2, 89% Rb), 127 (100% F), 127 (×2, 100% F), 180 (67% F), 210 (×2, 68% F), 222 (×2, 99% F), 236 (100% F), 419 (×2, 100% F), 449 (74% F), 454 (×2, 69% F), 536 (100% F). In a polar crystal these are the transverse frequencies.", "An imaginary frequency means that in RPBE the crystal would distort along that vibration. Moving the atoms along the vibration at 34i cm⁻¹ would lower the space group to P-3.", "With an imaginary vibration, no element's frequency in step with its copies is given, nor the root mean square of all."]}, "run_times": {"this_calculation": ["Our DFT code, RPBE DFPT Γ-point phonons with their ground state (9 atoms, 60 k-points): 33 s on 4 vCPUs (AMD EPYC)."]}}